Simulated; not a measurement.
{"material": "amorphous Mo₆₈Ta₂₆Si₆", "nominal_atomic_percent": {"Mo": 68.0, "Si": 6.0, "Ta": 26.0}, "how_its_cells_were_made": "The learned potential PET-MAD-S 1.6 cooled 6 melts of about 100 atoms (starting temperature 2800 to 3400 K) at 30 to 100 K/ps, with its pressure corrected to DFT's, to 45% of their starting temperature, and then to 300 K in a few ps. VASP, in r²SCAN at one k-point, without spin, then relaxed each glass's atoms and volume at 0 K. So fast a quench leaves more disorder than a real glass has, and the composition may really crystallise or unmix.", "cell": "Number 1 of 6. One cell's values scatter about the glass's.", "atoms_in_the_cell": {"Mo": 68, "Si": 6, "Ta": 26}, "structure": {"method": "A learned potential's quench, relaxed in r²SCAN by VASP.", "cubic_cell_side_angstrom": 11.82, "positions_angstrom": {"Mo": [[9.97, 0.11, 7.74], [10.72, 5.55, 6.04], [5.33, 11.18, 4.47], [1.77, 2.18, 5.11], [11.22, 7.88, 7.7], [0.4, 5.59, 8.54], [4.96, 0.03, 10.84], [6.22, 4.08, 5.28], [10.42, 0.93, 0.43], [3.76, 9.26, 5.51], [3.37, 4.75, 4.29], [0.3, 5.29, 0.93], [1.23, 4.15, 6.68], [1.21, 6.39, 2.94], [4.38, 6.83, 10.29], [9.45, 0.49, 4.81], [4.36, 8.21, 7.86], [2.58, 10.5, 8.26], [9.17, 5.65, 0.15], [4.87, 6.56, 5.47], [1.2, 1.25, 7.75], [2.07, 5.4, 10.7], [0.87, 0.33, 1.49], [5.8, 10.37, 1.11], [0.23, 4.39, 4.12], [11.46, 1.56, 3.42], [7.0, 6.99, 10.28], [1.95, 7.81, 8.87], [5.74, 1.23, 6.61], [2.76, 10.35, 0.77], [2.17, 11.76, 3.71], [10.22, 9.78, 6.12], [6.93, 9.57, 10.7], [8.78, 1.41, 2.3], [8.89, 8.71, 3.79], [3.31, 0.15, 6.24], [5.63, 5.86, 2.81], [3.41, 5.32, 1.1], [4.19, 1.4, 8.8], [8.88, 10.1, 0.98], [1.28, 9.18, 6.31], [6.25, 1.84, 1.24], [10.59, 3.4, 8.29], [1.72, 6.77, 5.82], [7.23, 0.04, 8.82], [3.87, 9.73, 2.9], [9.48, 6.25, 8.84], [6.41, 2.25, 10.28], [11.72, 7.04, 10.65], [9.97, 5.96, 2.97], [1.2, 2.68, 0.14], [9.11, 1.71, 9.8], [6.44, 8.61, 6.02], [7.64, 4.23, 2.38], [7.67, 0.3, 11.67], [4.2, 1.95, 4.32], [11.57, 1.07, 9.98], [4.97, 7.78, 0.83], [11.31, 7.71, 4.62], [8.91, 7.51, 6.51], [11.66, 10.27, 8.85], [5.32, 10.57, 7.86], [7.54, 11.03, 2.96], [11.52, 10.15, 0.16], [6.15, 8.59, 3.46], [4.07, 9.44, 10.47], [4.7, 4.39, 9.65], [3.54, 7.25, 3.36]], "Si": [[8.36, 3.03, 0.11], [8.43, 4.77, 6.83], [6.19, 3.45, 7.83], [4.82, 3.51, 2.38], [1.55, 9.56, 10.49], [9.48, 10.94, 10.21]], "Ta": [[6.87, 1.75, 4.11], [3.9, 2.77, 11.58], [10.82, 7.93, 1.51], [10.85, 4.0, 10.71], [7.63, 10.99, 6.02], [9.44, 8.32, 10.76], [11.05, 2.39, 6.02], [9.14, 3.62, 4.44], [10.45, 3.46, 1.78], [6.39, 6.18, 7.71], [3.8, 3.2, 6.81], [3.24, 5.72, 7.8], [2.04, 3.14, 2.52], [1.26, 9.2, 3.09], [2.2, 0.36, 10.57], [7.68, 6.31, 4.55], [7.95, 4.32, 9.56], [6.19, 4.78, 0.19], [1.88, 3.19, 9.3], [8.25, 2.05, 6.89], [0.33, 11.55, 5.69], [8.17, 9.17, 8.36], [10.68, 10.66, 3.02], [7.73, 7.39, 1.42], [3.85, 0.77, 1.75], [2.13, 7.72, 0.48]]}}, "density": {"method": "The volume that VASP's r²SCAN gave after the learned potential's quench.", "known_error": "Against 31 measured amorphous metals it was 3% high on average, and its root-mean-square error in a change was 9%.", "g_per_cm3": 11.5}, "resistivity": {"method": "Calculated by the Kubo–Greenwood formula, in r²SCAN without spin, by our plane-wave PAW DFT code, at 500 eV on a shifted 3×3×3 mesh. The formula's delta function is broadened to a half-width of 0.1 eV at 1/e of its height. The conductivity is averaged over the axes. The structure is VASP's relaxed one, with no thermal motion, so the temperature enters only by the Fermi function. Spin–orbit coupling, localisation beyond the cell, and a real sample's impurities, voids and surfaces are left out.", "known_error": "It narrowly missed our bar on 93 measured amorphous metals with under 40% of Mn, Fe and Co. It was about 10% low on average, and the root-mean-square error of the logarithm was 26% (32% among films), against 53% for one constant. By a split made afterwards, the 71 that are based on transition metals give 21% against 28%, with 83% of clearly different pairs in the right order, where our bar is 85%. All ten that measure over 300 µΩ cm came out at 0.4 to 0.7 of that. Only one of the 93 held nitrogen, and none was a boride or phosphide of an early transition metal.", "at_300_k_microohm_cm": 122.0, "at_other_broadenings_microohm_cm": {"0.05 eV": 129.0, "0.2 eV": 123.0, "0.4 eV": 121.0}, "notes_on_the_results": {"cautions": ["Among the checked alloys that were calculated at 100 to 200 µΩ cm, one constant did as well as this method (22%), so a small difference from another such alloy may not be real."]}}, "density_of_states": {"method": "Our sums over the same levels, in r²SCAN without spin, by our plane-wave PAW DFT code, each broadened by exp(−x²/s²) with s = 0.15 eV, and counting both spins.", "known_error": "It wasn't checked against measurements. A measured Sommerfeld coefficient is larger than the bare one, by the electrons' coupling to vibrations and spins.", "at_the_fermi_level_per_ev_and_atom": 0.78}, "run_times": ["r²SCAN ground state and Kubo–Greenwood sums in our DFT code (100 atoms): 317 s on 16 vCPUs (AMD EPYC)."]}